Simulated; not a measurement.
{"formula": "V12Rh3Si", "space_group": "Pmmm", "property": "relaxed structure and formation energy", "method": {"name": "r²SCAN", "program": "dft", "known_error": "On alloys and other crystals with few anions or none in our tests, it missed measured formation enthalpies by 0.05 eV per atom and volumes by 1.5% on average. Its competing phases and elements may have used any of our builds. Put on one zero, their energies agreed within 0.13 meV per atom in nine of ten, but about one magnetic run in fifty ended in another state."}, "notes": ["A learned potential took the relaxation's first steps, and DFT finished it. No distortion of lower symmetry was looked for, except any that an order of spins or orbitals brings, so the crystal may be unstable against one.", "The hull is built from a list of measured and predicted phases of these elements, in the same method. Most of those were relaxed by a learned potential and then loosely by DFT, which in a few left the potential's cell as it was.", "In our tests the cohesive energies of 22 transition metals missed by 0.4 eV per atom on average, and a compound carries its elements' errors in proportion.", "The states at the Fermi level are averaged over about 0.1 eV.", "A label such as V1 counts that element's sites, in the structure's order.", "The formation energy is relative to bcc V, fcc Rh and diamond Si.", "Our list of phases has no other structure of this formula, so none was compared."], "structure": {"cell": {"a": 4.717, "b": 4.732, "c": 9.475}, "sites": [["V", "2i", 0.2509, 0, 0], ["V", "2j", 0.252, 0, 0.5], ["V", "2r", 0, 0.5, 0.1212], ["V", "2r", 0, 0.5, 0.3719], ["V", "4v", 0.5, 0.2503, 0.2553], ["Rh", "1f", 0.5, 0.5, 0], ["Rh", "2q", 0, 0, 0.2475], ["Si", "1h", 0.5, 0.5, 0.5]], "relaxed_in": "r²SCAN", "before_relaxation": {"source": "a guess, made by putting other elements into another crystal's structure, and relaxing or resizing it with learned potentials", "space_group": "Pmmm", "cell": {"a": 4.728, "b": 4.731, "c": 9.471}, "sites": [["V", "2i", 0.2501, 0, 0], ["V", "2j", 0.2519, 0, 0.5], ["V", "2r", 0, 0.5, 0.1245], ["V", "2r", 0, 0.5, 0.3754], ["V", "4v", 0.5, 0.2511, 0.2533], ["Rh", "1f", 0.5, 0.5, 0], ["Rh", "2q", 0, 0, 0.2496], ["Si", "1h", 0.5, 0.5, 0.5]]}}, "values": {"formation_energy_eV_per_atom": -0.4, "energy_above_hull_meV_per_atom": 2, "cohesive_energy_eV_per_atom": 5.22, "band_gap_eV": 0.0, "states_at_fermi_level_per_eV_per_atom": 0.72, "unenhanced_sommerfeld_coefficient_mJ_per_K2_per_mol_of_atoms": 1.71, "density_g_per_cm3": 7.44, "volume_Å3_per_atom": 13.22, "magnetic_order": "none", "dimensions_of_bonding": 3, "is_polar": false, "nearest_neighbours_Å": {"V–V": 2.3, "V–Si": 2.6, "V–Rh": 2.62}, "neighbours": {"V1 and V3": "10 V (2 at 2.30 to 2.38 and 8 at 2.88 to 2.94 Å) and 4 Rh at 2.62 to 2.65 Å", "V2 and V4": "10 V (2 at 2.34 to 2.43 and 8 at 2.85 to 2.91 Å), 2 Si at 2.64 to 2.65 Å and 2 Rh at 2.64 to 2.67 Å", "V5": "10 V (2 at 2.36 to 2.37 and 8 at 2.85 to 2.94 Å), 1 Si at 2.60 Å and 3 Rh (2 at 2.64 and 1 at 2.69 Å)", "Rh1 and Rh2": "12 V at 2.62 to 2.69 Å [icosahedron]", "Si": "12 V (4 at 2.60, 4 at 2.64 and 4 at 2.65 Å) [icosahedron]"}, "lowest_mixture_of_other_formulas": [{"formula": "V3Rh", "space_group": "Pm-3n", "share_of_atoms": 0.75, "formation_energy_eV_per_atom": -0.365, "structure_is_from": "the Materials Project"}, {"formula": "V3Si", "space_group": "Pm-3n", "share_of_atoms": 0.25, "formation_energy_eV_per_atom": -0.509, "structure_is_from": "the Materials Project"}], "energy_above_that_mixture_meV_per_atom": 2}, "notes_on_the_results": {"notes": ["The relaxed crystal is itself among the listed phases, one built by analogy with a form of V₁₂Au₃Si.", "No lower state came from starting with parallel or opposed spins."]}, "run_times": {"relaxation_and_ground_state": ["The learned potential PET-OMat, first guess at the structure, which DFT may not use (16 atoms): 6 s on 4 vCPUs (AMD EPYC).", "r²SCAN single point, 3 runs (16 atoms): from 18 s to 24 s (both of those: 144 k-points, light settings) on 4 vCPUs (AMD EPYC), summing to 65 s.", "r²SCAN single point, 19 runs: from 8 s (16 atoms, 144 k-points, spin-polarised, light settings) to 49 s (32 atoms, 72 k-points, spin-polarised, light settings) on 16 vCPUs (AMD EPYC), summing to 5.5 min.", "r²SCAN relaxation (16 atoms, 180 k-points, 6 steps): 17 s on 16 vCPUs (AMD EPYC).", "r²SCAN single point with band energies (16 atoms, 216 k-points, bands at 207 k-points): 22 s on 16 vCPUs (AMD EPYC).", "Together these used 1.7 vCPU-hours."]}}